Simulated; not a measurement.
{"formula": "Na6Mn3Br14", "space_group": "P3", "property": "Bader charges", "method": {"name": "r²SCAN+U+rVV10 (U = 1.7 eV on Mn), with Bader's analysis of the density", "program": "our DFT code", "known_error": "In our tests on over 100 crystals, our DFT code's and VASP's mean charges of an element differed by 0.01 e in the median, and by about 0.3 e at most, in perchlorates, where our DFT code's match a calculation with all the electrons."}, "notes": ["Sites are numbered by element in the order of the structure's list, and are given only where an element's atoms differ by 0.05 e or more.", "A Bader charge is not an oxidation state: in a salt it's usually smaller, and in an alloy it also counts how the atoms share the space.", "Our own script averages the atoms' charges, and gives any maximum of the density on a bond between two like atoms of a non-metal or metalloid to those atoms.", "The remaining notes are on the crystal's structure and ground state.", "In our tests on five chlorides and bromides, the gap in r²SCAN with a U was up to 1.5 eV too narrow.", "r²SCAN+U+rVV10 can choose the wrong magnetic order, or give one to a crystal that really has none."], "caution": "The crystal's structure or ground state is in some doubt; see the notes after the results.", "structure": {"cell": {"a": 10.75, "c": 6.753}, "sites": [["Na", "3d", 0.0616, 0.4668, 0], ["Na", "3d", 0.2467, 0.2074, 0.4973], ["Mn", "1a", 0, 0, 0.0866], ["Mn", "1b", "1/3", "2/3", 0.5962], ["Mn", "1c", "2/3", "1/3", 0.5197], ["Br", "1a", 0, 0, 0.719], ["Br", "1b", "1/3", "2/3", 0.2281], ["Br", "3d", 0.0394, 0.2303, 0.2395], ["Br", "3d", 0.1593, 0.7285, 0.7592], ["Br", "3d", 0.4571, 0.1818, 0.7356], ["Br", "3d", 0.5112, 0.3863, 0.3038]], "relaxed_in": "r²SCAN+U+rVV10 (U = 1.7 eV on Mn)", "starting_structure": "a calculated one from the Alexandria database"}, "values": {"mean_charges_e": {"Na": 0.88, "Mn": 1.36, "Br": -0.67}, "charges_of_unlike_sites_e": {"Mn1": 1.3, "Mn2": 1.31, "Mn3": 1.47, "Br1": -0.76, "Br2": -0.75, "Br3": -0.76, "Br4": -0.76, "Br5": -0.54, "Br6": -0.55}, "mean_basin_volumes_Å3": {"Na": 9.6, "Mn": 13.3, "Br": 41.0}}, "ground_state": {"method": "r²SCAN+U+rVV10", "program": "our DFT code", "energy_above_hull_meV_per_atom": 75, "magnetic_order": "ferromagnetic", "kind_of_order_is_decided_in_this_method": false}, "notes_on_the_results": {"notes": ["The remaining notes are on the crystal's structure and ground state.", "The magnetic order is undecided, since the lowest states are too close to rank with confidence.", "The gap depends on the order: in r²SCAN+U+rVV10 and on the same k-points, another state, with a net moment of 3.0 μB per formula unit, has a gap that is 0.08 eV wider."]}, "run_times": {"this_property": ["Our DFT code, r²SCAN+U+rVV10 single point with Bader charges (23 atoms, 72 k-points, spin-polarised): 2.2 min on 16 vCPUs (Intel Xeon)."]}}